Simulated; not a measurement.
{"formula": "BiRuSbO6", "space_group": "P-31c", "property": "magnetocrystalline anisotropy and orbital moments", "method": {"name": "r²SCAN with spin–orbit coupling, in the projected form, by second variation, and then self-consistently", "program": "dft", "known_error": "Our tests hardly cover such a crystal, and so don't give its error. r²SCAN has no unique form for spins that can tilt. On 60 random magnets with small cells, in the DFT code but with older PAW data and coarser k-meshes, the spin–orbit part in its multicollinear form, which we trust less, differed from the projected form's by a median of 21%, and had the other sign for 6."}, "notes": ["With 4d and 5d ions we have set three insulators against measurements, whose sizes are uncertain by a factor of two or three. For SrRu₂O₆ and NaOsO₃ r²SCAN gave the measured easy axis, but a smaller size, by up to about five times, or fifteen with canting left out. For (NH₄)₂ReF₆, with rubidium standing in for its ammonium, it gave about twice the size that a powder's susceptibility suggests, and the other sign.", "The anisotropy is for 0 K, and includes the dipolar energy. We haven't tested the orbital moments against measurements.", "The remaining notes are on the crystal's structure and ground state.", "The ground state's two gaps alone don't show whether spin–orbit coupling has inverted the bands.", "With spin–orbit coupling a gap in r²SCAN is usually too narrow, unless the bands are inverted, so it needn't be nearer the real one than the gap without.", "The magnetic orders were compared without spin–orbit coupling, which is strong on Ru, and can change which is lowest.", "r²SCAN can choose the wrong magnetic order, or give one to a crystal that really has none."], "caution": "The crystal's structure or ground state is in some doubt; see the notes after the results.", "values": {"anisotropy_constant_MJ_per_m3": -3.31, "anisotropy_energy_meV_per_magnetic_atom": -2.5, "easy_plane_at_right_angles_to": "c", "direction_is_clear_of_the_known_error": null, "orbital_moments_μB": {"spins along c": {"Ru": -0.014, "O": 0.003}, "spins along [1 −1 0]": {"Ru": 0.081, "O": 0.003}}}, "structure": {"cell": {"a": 5.279, "c": 9.874}, "sites": [["Bi", "2b", 0, 0, 0], ["Ru", "2c", "1/3", "2/3", 0.25], ["Sb", "2d", "2/3", "1/3", 0.25], ["O", "12i", 0.0002, 0.3682, 0.1401]], "relaxed_in": "r²SCAN", "starting_structure": "a calculated one from the Alexandria database"}, "ground_state": {"method": "r²SCAN", "program": "dft", "energy_above_hull_meV_per_atom": 69, "magnetic_order": "antiferromagnetic"}, "notes_on_the_results": {"notes": ["In the calculated order, spins are parallel out to 5.28 Å, and opposed in all of the Ru–Ru pairs at 5.80 Å and in all at 7.84 Å. The real crystal's pattern can be another.", "These values may be far off, even in sign, since it is an insulator whose Ru has 3 of one spin's d orbitals, and 1 of the other's, over 80% full. If its 4d or 5d ion has four d electrons, as its orbitals' occupations suggest, spin–orbit coupling may really cancel the moment.", "Spin–orbit coupling is added to the collinear state by second variation, and then self-consistently. In r²SCAN the spin moments within atomic spheres are Ru ±1.13, O ±0.06 μB. Without spin–orbit coupling, and on a rough k-mesh, the gap is about 0.4 eV. With the coupling, the narrowest in the self-consistent runs is 0.20 eV.", "The spins come out lying in the plane at right angles to c. Along c they cost 2.46 meV per magnetic atom more, so K = −3.31 MJ/m³, to within about 0.02 from the k-points and their smearing.", "In meV per magnetic atom, the energy along [1 −1 0] less that along c is made of −2.35 from spin–orbit coupling in second variation, −0.10 from making it self-consistent and −0.01 from the dipolar fields between the atoms (without a sample's shape). Half the change in each element's spin–orbit energy is Bi +1.72, Ru −3.84, Sb −0.05, O −0.04. That splits what two elements cause together equally between them, and would add up to the first part if second order were exact.", "Orbital moments are means over a site's atoms, projected on orthogonalised (Löwdin) atomic orbitals, in second variation, and positive where parallel to the atom's spin.", "The dipolar part is summed over the spin density of the run without spin–orbit coupling. It leaves out each atom's field on itself, taking an atom to be all the points that lie nearest to it.", "In its projected form, r²SCAN sees the spin density only along the direction that is being tested, so a tilt of the spins away from that direction has no exchange field.", "The finest k-mesh has 2,025 points, with a smearing of 0.05 eV. The directions are compared by their free energies at that smearing. The PAW data and the cutoff, of 594 eV, are the defaults of the DFT code.", "The remaining notes are on the crystal's structure and ground state.", "Without a U, the gap in r²SCAN of a compound with moments on an open d shell can be several times too narrow."]}, "run_times": {"this_property": ["r²SCAN single point (18 atoms, 75 k-points, spin-polarised): 10 s on 16 vCPUs (Intel Xeon).", "NumPy and SciPy, dipolar sum over the spin density: 6 s on 16 vCPUs (Intel Xeon).", "r²SCAN single point with force-theorem magnetic anisotropy, continued from the converged state, 2 runs (18 atoms, 75 k-points, spin-polarised): 72 s (600-point k-mesh for the non-self-consistent bands) and 2.4 min (2,025-point k-mesh for the non-self-consistent bands) on 16 vCPUs (Intel Xeon).", "r²SCAN+SOC single point, 2 runs (18 atoms, 600 k-points, non-collinear): 3.5 to 7.0 min each on 16 vCPUs (Intel Xeon).", "Together these used 3.8 vCPU-hours."]}}